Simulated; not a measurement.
{"formula": "Cs3K2AuAs2", "space_group": "R-3m", "property": "spin–orbit splittings at the band edges", "method": {"name": "r²SCAN with spin–orbit coupling", "program": "dft", "known_error": "In our tests on 11 semiconductors with no atom heavier than tellurium, r²SCAN's split-off energies were typically 5% under the measured ones (in Carrier and Wei, arXiv:cond-mat/0403409), while its gaps are usually too narrow, and its spin splittings have had only one test against measurement (Sakano et al., arXiv:1205.3005)."}, "notes": ["The bands, and so the gap, were made self-consistent with spin–orbit coupling, with no atom moved.", "The crystal has an inversion, which with time reversal keeps every level twofold, so no band's spins are split.", "The ground state's gap with the coupling is from another run, whose band edges were sought in another way.", "Coordinates of k are in the reciprocal axes of the conventional cell.", "The remaining notes are on the crystal's structure and ground state.", "The gap in r²SCAN+rVV10 is typically 20 to 30% too narrow, by our tests.", "With spin–orbit coupling a gap in r²SCAN+rVV10 is usually too narrow, so it needn't be nearer the real one than the gap without."], "structure": {"cell": {"a": 5.971, "c": 27.47}, "sites": [["Cs", "3a", 0, 0, 0], ["Cs", "6c", 0, 0, 0.1365], ["K", "6c", 0, 0, 0.2855], ["Au", "3b", 0, 0, 0.5], ["As", "6c", 0, 0, 0.4085]], "relaxed_in": "r²SCAN+rVV10", "starting_structure": "a guess, made by putting other elements into another crystal's structure, and relaxing or resizing it with learned potentials"}, "values": {"r²SCAN_gap_without_the_coupling_eV": 1.54, "r²SCAN_gap_with_the_coupling_eV": 1.39, "valence_top_at": "zone-boundary point k = (0, 0, 1.5)", "conduction_bottom_at": "zone-boundary point k = (0, 0, 1.5)", "valence_spin_splitting_meV": 0, "valence_spin_splitting_coefficient_α_eV_Å": 0, "conduction_spin_splitting_meV": 0, "conduction_spin_splitting_coefficient_α_eV_Å": 0}, "ground_state": {"method": "r²SCAN+rVV10", "program": "dft", "energy_above_hull_meV_per_atom": 0, "magnetic_order": "none"}, "notes_on_the_results": {"notes": ["Without the coupling, neither edge is a threefold level that lies clear of the other bands, so no split-off energy is given."]}, "run_times": {"this_property": ["r²SCAN single point, 2 runs (8 atoms): 9 s (32 k-points) and 19 s (196 k-points) on 4 vCPUs (Intel Xeon).", "r²SCAN single point with band energies, 5 runs (8 atoms, 32 k-points): from 10 s (bands at 10 k-points) to 16 s (bands at 39 k-points) on 4 vCPUs (Intel Xeon), summing to 64 s.", "r²SCAN+SOC single point with band energies (8 atoms, 32 k-points, with a search for the band edges over many further k-points): 16 s on 16 vCPUs (Intel Xeon).", "Together these used 10 vCPU-minutes."]}}